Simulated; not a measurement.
{"formula": "LaRh2As2", "space_group": "P4/nmm", "property": "altermagnetism and spin splitting", "method": {"name": "r²SCAN", "program": "dft", "known_error": "Its classing of a given order agreed with a second analysis for all 137 antiferromagnets in our tests, so it is as sure as the calculated order and structure."}, "caution": "The crystal's structure or ground state is in some doubt; see the notes after the results.", "values": {"is_altermagnet": false, "largest_spin_moment_within_a_sphere_μB": 0.35}, "structure": {"origin_choice": 2, "cell": {"a": 4.348, "c": 9.859}, "sites": [["La", "2c", 0.25, 0.25, 0.2553], ["Rh", "2a", 0.75, 0.25, 0], ["Rh", "2c", 0.25, 0.25, 0.6156], ["As", "2b", 0.75, 0.25, 0.5], ["As", "2c", 0.25, 0.25, 0.8662]], "relaxed_in": "r²SCAN", "starting_structure": "a calculated one from the Materials Project"}, "ground_state": {"method": "r²SCAN", "program": "dft", "energy_above_hull_meV_per_atom": 0, "magnetic_order": "antiferromagnetic", "kind_of_order_is_decided_in_this_method": false}, "notes_on_the_results": {"notes": ["In the calculated order, spins are parallel out to 9.72 Å, and opposed in all of the Rh1–Rh1 pairs at 9.86 Å and in all at 10.33 Å. An element's sites are numbered as they come in the structure. The real crystal's pattern can be another.", "It isn't an altermagnet, since a translation takes one spin's atoms to the other's, which makes the two spins' bands the same at every k-point. None of the orders that were searched is one.", "The remaining notes are on the crystal's structure and ground state.", "The magnetic order is undecided, since the lowest states are too close to rank with confidence. DFT often gives a metal weak moments that the real one lacks, so this one's may not be real.", "The ground state leaves out spin–orbit coupling, which is strong on Rh, and can change or remove the moments, and with them the order and any gap."]}}